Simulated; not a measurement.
{"material": "amorphous Ta₀.₈Si₀.₂O₂.₄ on GaN", "family": "amorphous insulators on GaN and silicon carbide", "design": {"channel": "GaN", "host": "Ta", "guest": "Si", "share": 0.2, "nitrogen": 0}, "what": "one cell of amorphous Ta₀.₈Si₀.₂O₂.₄", "formula": "Ta24O72Si6", "method": "Quenched from the melt with the learned potential PET-MAD, which also gave the vibrations, and relaxed with its cell in r²SCAN (our DFT code). The gap with vibrations is from one snapshot, so its difference from the gap at rest is noisy. A gap is at Γ. It passes over one filled level for every 20 anions, and up to as many empty ones that are spread over fewer than ten atoms. The optical permittivity is from r²SCAN in VASP.", "check_against_measurements": {"summary": "Barriers for holes were compared with 18 photoemission values from three groups, mostly of simple oxides on GaN. A change of insulator within one group's values was 0.63 eV off, against 1.03 eV for predicting no change, but among the metal oxides alone it was hardly better than predicting no change. Barriers for electrons failed the same check (1.6 eV off, no better than no change), and oxynitrides, the interface's own dipole and the other properties are unchecked.", "properties": {"barrier for holes": {"bar": "missed, with an error in a change of 0.63 eV, where 0.5 was allowed and predicting no change gives 1.03", "least_change_taken_as_resolved": "0.65 eV"}}, "failed": {"barrier for electrons": "an error in a change of 1.63 eV, against a bar of 0.50 and 1.60 for predicting no change"}}, "known_limit": "Against 12 measured cases on GaN and SiC, ten of this method's conduction edges were within about 0.8 eV, as often high as low. MgO's was about 3 eV too low, and that of an oxide of Al and Ti 1.5 eV too high. So a change in the barrier for electrons between insulators was no better than predicting none.", "caveats": ["By our own rule, a cell is partly crystallised if its cations' strongest Bragg peak is over half a perfect crystal's. Glassy ones have 0.15 to 0.4 of it, and some lie between.", "The hybrid's gaps of these glasses can miss those of real films by about 2 eV either way. Silica's is 9.9 eV against a measured 8.9 (Afanas'ev and Stesmans, 2000), and MgO's barriers on GaN are 2.3 eV for holes and 0.1 for electrons, against a measured 1.2 and 2.8 (Supardan and colleagues, 2019)."], "quench_ps": 13.8, "partly_crystallised": false, "density_g_cm3": 5.766, "optical_permittivity_zz": 3.386, "gap_ev": {"r2scan": 4.142, "hse06": 5.065, "dielectric_dependent_pbe0": 6.264, "dielectric_dependent_pbe0_with_vibrations": 6.015}, "cations": {"Si": {"anions_around": 4.0, "median_bond_angstrom": 1.626}, "Ta": {"anions_around": 5.292, "median_bond_angstrom": 1.934}}, "largest_force_left_ev_angstrom": 0.061, "structure_from_learned_potential": {"lattice_angstrom": [[11.814, 0.0, 0.0], [0.0, 11.814, 0.0], [0.0, 0.0, 11.814]], "sites_fractional": [["Si", 0.9481, 0.2657, 0.4583], ["Ta", 0.833, 0.6996, 0.1221], ["O", 0.328, 0.783, 0.4328], ["O", 0.8586, 0.1554, 0.0077], ["Ta", 0.9554, 0.1944, 0.119], ["O", 0.9329, 0.5547, 0.5476], ["O", 0.1458, 0.0262, 0.8219], ["Ta", 0.8783, 0.0015, 0.3669], ["O", 0.9413, 0.1003, 0.238], ["O", 0.8287, 0.3641, 0.782], ["Si", 0.9289, 0.4728, 0.1982], ["O", 0.5829, 0.5695, 0.0049], ["O", 0.6693, 0.7216, 0.4078], ["O", 0.544, 0.1158, 0.9305], ["Ta", 0.2038, 0.0908, 0.9599], ["Ta", 0.8606, 0.4996, 0.6776], ["O", 0.6126, 0.7707, 0.8537], ["O", 0.3773, 0.6864, 0.6665], ["O", 0.1932, 0.5031, 0.3041], ["O", 0.5308, 0.3611, 0.1406], ["Ta", 0.9599, 0.6503, 0.4073], ["O", 0.9904, 0.9719, 0.6655], ["O", 0.7631, 0.9265, 0.461], ["O", 0.2031, 0.6733, 0.1366], ["O", 0.6578, 0.2073, 0.0718], ["O", 0.3921, 0.191, 0.607], ["O", 0.1286, 0.6964, 0.6816], ["O", 0.9163, 0.3393, 0.1693], ["Si", 0.6874, 0.9205, 0.1466], ["O", 0.5715, 0.8334, 0.5677], ["Ta", 0.2098, 0.3458, 0.3326], ["Ta", 0.4504, 0.536, 0.6552], ["O", 0.149, 0.8589, 0.5402], ["Ta", 0.0239, 0.8211, 0.6248], ["Ta", 0.0538, 0.6628, 0.813], ["O", 0.2054, 0.3313, 0.1782], ["O", 0.2084, 0.4606, 0.9745], ["O", 0.4504, 0.1498, 0.1943], ["O", 0.2083, 0.0188, 0.4132], ["Ta", 0.1974, 0.5139, 0.1401], ["Ta", 0.6673, 0.6371, 0.8709], ["O", 0.6621, 0.4912, 0.4032], ["O", 0.5592, 0.5484, 0.7607], ["O", 0.777, 0.6118, 0.7464], ["Ta", 0.2877, 0.0857, 0.5398], ["O", 0.1852, 0.9389, 0.0197], ["O", 0.7501, 0.1327, 0.8058], ["O", 0.8172, 0.5409, 0.1556], ["O", 0.2158, 0.2391, 0.8622], ["O", 0.9644, 0.784, 0.0765], ["Ta", 0.1237, 0.8024, 0.0787], ["O", 0.7285, 0.4467, 0.6021], ["Ta", 0.7008, 0.1044, 0.9551], ["Ta", 0.7033, 0.3499, 0.4763], ["O", 0.556, 0.915, 0.3737], ["O", 0.8826, 0.715, 0.2832], ["Ta", 0.8383, 0.2296, 0.7086], ["O", 0.0015, 0.9176, 0.3805], ["O", 0.3335, 0.4611, 0.7463], ["Ta", 0.4579, 0.0081, 0.2838], ["O", 0.1019, 0.7047, 0.3902], ["O", 0.0972, 0.1632, 0.054], ["O", 0.4239, 0.1035, 0.4143], ["O", 0.9788, 0.1652, 0.7597], ["O", 0.3573, 0.9457, 0.5991], ["O", 0.1377, 0.7121, 0.9367], ["O", 0.4991, 0.6181, 0.5053], ["Si", 0.6483, 0.8516, 0.4525], ["O", 0.9541, 0.7755, 0.7784], ["Ta", 0.4304, 0.2754, 0.47], ["O", 0.3326, 0.9229, 0.2704], ["O", 0.775, 0.9654, 0.2407], ["O", 0.9903, 0.5202, 0.788], ["O", 0.3452, 0.123, 0.0087], ["O", 0.7006, 0.7823, 0.1447], ["O", 0.7317, 0.2275, 0.5881], ["O", 0.1301, 0.8597, 0.2256], ["O", 0.363, 0.524, 0.119], ["O", 0.2604, 0.2345, 0.4508], ["O", 0.9189, 0.7648, 0.5265], ["Ta", 0.2929, 0.3731, 0.8772], ["Si", 0.591, 0.6075, 0.3996], ["Si", 0.068, 0.0719, 0.7189], ["O", 0.9201, 0.1294, 0.4585], ["O", 0.9406, 0.3105, 0.5887], ["O", 0.9539, 0.5062, 0.3274], ["O", 0.4736, 0.4007, 0.5694], ["O", 0.5386, 0.6009, 0.2703], ["O", 0.5595, 0.9613, 0.1605], ["O", 0.0598, 0.301, 0.3867], ["Ta", 0.5151, 0.5144, 0.1363], ["Ta", 0.4923, 0.2131, 0.0567], ["O", 0.1583, 0.1159, 0.6264], ["O", 0.3715, 0.3754, 0.3562], ["Ta", 0.1891, 0.865, 0.3756], ["O", 0.421, 0.3296, 0.9534], ["Ta", 0.4138, 0.8011, 0.5626], ["O", 0.7261, 0.9618, 0.0192], ["O", 0.0353, 0.5151, 0.1209], ["O", 0.797, 0.6638, 0.9691], ["O", 0.8346, 0.3186, 0.3945], ["O", 0.5816, 0.2659, 0.4144]]}, "structure_after_r2scan": {"lattice_angstrom": [[11.864, -0.344, 0.165], [-0.344, 11.772, -0.062], [0.165, -0.062, 11.689]], "sites_fractional": [["Si", 0.9416, 0.2792, 0.4614], ["Ta", 0.8403, 0.6996, 0.1285], ["O", 0.3179, 0.7828, 0.4397], ["O", 0.8494, 0.1402, 0.0071], ["Ta", 0.9495, 0.1886, 0.1123], ["O", 0.9482, 0.5355, 0.5437], ["O", 0.118, 0.026, 0.8222], ["Ta", 0.8781, 0.0049, 0.3719], ["O", 0.9374, 0.1051, 0.2412], ["O", 0.8142, 0.3417, 0.7855], ["Si", 0.9394, 0.469, 0.1821], ["O", 0.6111, 0.5609, 0.9962], ["O", 0.6676, 0.7436, 0.399], ["O", 0.5315, 0.0775, 0.9484], ["Ta", 0.1963, 0.0935, 0.9512], ["Ta", 0.8815, 0.4729, 0.6782], ["O", 0.6516, 0.7751, 0.8611], ["O", 0.3883, 0.6912, 0.6549], ["O", 0.203, 0.5181, 0.2931], ["O", 0.5174, 0.3549, 0.1382], ["Ta", 0.9496, 0.6363, 0.4113], ["O", 0.9776, 0.9805, 0.6447], ["O", 0.749, 0.948, 0.4696], ["O", 0.2163, 0.6767, 0.1028], ["O", 0.6541, 0.2256, 0.0315], ["O", 0.3807, 0.2167, 0.6059], ["O", 0.0624, 0.6937, 0.6964], ["O", 0.9149, 0.3339, 0.1588], ["Si", 0.6919, 0.9028, 0.1564], ["O", 0.5788, 0.8268, 0.594], ["Ta", 0.2132, 0.3607, 0.34], ["Ta", 0.4685, 0.5473, 0.6444], ["O", 0.1328, 0.85, 0.5505], ["Ta", 0.9913, 0.8184, 0.6291], ["Ta", 0.9724, 0.671, 0.8344], ["O", 0.2225, 0.3341, 0.1872], ["O", 0.2381, 0.4478, 0.9715], ["O", 0.4696, 0.1317, 0.1885], ["O", 0.2071, 0.0136, 0.421], ["Ta", 0.2145, 0.5191, 0.1302], ["Ta", 0.6908, 0.6378, 0.8637], ["O", 0.6959, 0.5156, 0.4129], ["O", 0.5762, 0.5725, 0.7495], ["O", 0.8126, 0.6074, 0.7484], ["Ta", 0.2859, 0.0917, 0.5396], ["O", 0.1869, 0.94, 0.0149], ["O", 0.7331, 0.1047, 0.7958], ["O", 0.8352, 0.5361, 0.1353], ["O", 0.226, 0.2307, 0.8478], ["O", 0.9628, 0.8035, 0.099], ["Ta", 0.1251, 0.8038, 0.0784], ["O", 0.7332, 0.4496, 0.6173], ["Ta", 0.6904, 0.0915, 0.9513], ["Ta", 0.6947, 0.3634, 0.485], ["O", 0.5211, 0.905, 0.4207], ["O", 0.8705, 0.7005, 0.2874], ["Ta", 0.8222, 0.212, 0.7043], ["O", 0.9931, 0.9189, 0.3874], ["O", 0.3529, 0.4585, 0.7303], ["Ta", 0.4599, 0.0053, 0.2961], ["O", 0.0908, 0.6987, 0.395], ["O", 0.0925, 0.1649, 0.0457], ["O", 0.4292, 0.1109, 0.4216], ["O", 0.9679, 0.1676, 0.7523], ["O", 0.3561, 0.958, 0.6047], ["O", 0.0813, 0.7154, 0.9397], ["O", 0.5092, 0.6153, 0.4918], ["Si", 0.6409, 0.8586, 0.4712], ["O", 0.9182, 0.8109, 0.7816], ["Ta", 0.4323, 0.2891, 0.466], ["O", 0.333, 0.9242, 0.2746], ["O", 0.7872, 0.944, 0.2447], ["O", 0.9842, 0.5085, 0.7995], ["O", 0.3346, 0.135, 0.0112], ["O", 0.7013, 0.7657, 0.1347], ["O", 0.7186, 0.2304, 0.5849], ["O", 0.1366, 0.842, 0.2333], ["O", 0.3824, 0.5404, 0.1154], ["O", 0.2664, 0.2308, 0.4295], ["O", 0.8929, 0.748, 0.525], ["Ta", 0.3119, 0.3662, 0.8617], ["Si", 0.6101, 0.6145, 0.394], ["Si", 0.0543, 0.0741, 0.7128], ["O", 0.9177, 0.1411, 0.463], ["O", 0.9334, 0.3196, 0.5971], ["O", 0.958, 0.5026, 0.3133], ["O", 0.5136, 0.4051, 0.5654], ["O", 0.567, 0.5878, 0.2638], ["O", 0.5689, 0.9313, 0.2011], ["O", 0.0608, 0.3192, 0.3989], ["Ta", 0.529, 0.5098, 0.1278], ["Ta", 0.4881, 0.2058, 0.0478], ["O", 0.1584, 0.122, 0.6296], ["O", 0.366, 0.4111, 0.39], ["Ta", 0.1831, 0.8547, 0.3911], ["O", 0.4393, 0.3214, 0.9296], ["Ta", 0.4174, 0.8191, 0.5595], ["O", 0.7141, 0.9581, 0.0311], ["O", 0.0542, 0.5027, 0.1084], ["O", 0.8357, 0.6645, 0.9567], ["O", 0.8303, 0.33, 0.4046], ["O", 0.5798, 0.2838, 0.3966]]}, "run_times": ["r²SCAN and HSE06 on the channel's crystal in our DFT code (4 atoms): 11 s on 16 vCPUs (Intel Xeon).", "melt, quench and vibrations of the glass with PET-MAD, 6 runs (102 atoms): 1,055 to 2,287 s each on 4 vCPUs (AMD EPYC, Intel Xeon).", "r²SCAN relaxation of the glass in our DFT code, 6 runs (102 atoms): 179 to 364 s each on 16 vCPUs (AMD EPYC, Intel Xeon).", "levels of the glass in our DFT code, once with HSE06 and twice with dielectric-dependent PBE0, 6 runs (102 atoms): 189 to 661 s each on 16 vCPUs (AMD EPYC, Intel Xeon).", "melt and quench of the insulator on the channel with PET-MAD, 10 runs (279 atoms): 1,370 to 1,750 s each on 16 vCPUs (AMD EPYC).", "r²SCAN relaxation of the stack in our DFT code, 10 runs (369 atoms): 388 to 799 s each on 16 vCPUs (AMD EPYC, Intel Xeon)."]}